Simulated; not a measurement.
{"formula": "Ta2PdPt9", "space_group": "P4/mmm", "property": "plasma frequency and Fermi velocity", "method": {"name": "r²SCAN", "program": "The DFT code and BoltzTraP2 26.3.1", "known_error": "In our tests on 28 metals, its plasma frequencies missed the measured ones by 13% in the median and were mostly too high, most of all in the magnets Fe and FeSn, at 1.7 and 2.6 times the measured."}, "notes": ["BoltzTraP2 interpolated the bands from 702 irreducible k-points. The sums over the Fermi surface are at 300 K, without spin–orbit coupling. The plasma frequency is Drude's, unscreened. All electrons are taken to have one mean free path λ, which isn't calculated. Correlations that make electrons heavier are left out."], "values": {"plasma_frequency_eV": 3.56, "rms_fermi_velocity_1e5_m_per_s": 3.66, "resistivity_times_mean_free_path_1e-16_ohm_m2": 16.6, "lowest_plasma_frequency_eV": 2.3, "highest_plasma_frequency_eV": 4.05, "resistivity_times_mean_free_path_along_best_axis_1e-16_ohm_m2": 13.7, "resistivity_times_mean_free_path_along_worst_axis_1e-16_ohm_m2": 29.7}, "structure": {"cell": {"a": 3.963, "c": 11.839}, "sites": [["Ta", "2g", 0, 0, 0.3243], ["Pd", "1a", 0, 0, 0], ["Pt", "1c", 0.5, 0.5, 0], ["Pt", "2e", 0, 0.5, 0.5], ["Pt", "2h", 0.5, 0.5, 0.3366], ["Pt", "4i", 0, 0.5, 0.1724]], "relaxed_in": "r²SCAN", "starting_structure": "a calculated one from the Alexandria database"}, "ground_state": {"method": "r²SCAN", "program": "dft", "energy_above_hull_meV_per_atom": 6, "magnetic_order": "none"}, "notes_on_the_results": {"notes": ["The plasma frequency is 4.05 eV in the ab plane and 2.30 along c, with a root mean square of 3.56. On their own k-mesh, these sums have 0.56 states per eV and atom at the Fermi level.", "The resistivity times λ is 13.7 × 10⁻¹⁶ Ω m² in the ab plane and 29.7 along c, with a harmonic mean of 16.6."]}, "run_times": {"this_property": ["r²SCAN single point with band energies (12 atoms, 256 k-points, bands at 56 k-points): 21 s on 4 vCPUs (AMD EPYC).", "r²SCAN single point with band energies, 6 runs (12 atoms, 256 k-points): from 10 s (bands at 126 k-points) to 30 s (bands at 320 k-points) on 16 vCPUs, summing to 2.2 min.", "BoltzTraP2, band interpolation and Boltzmann transport, 4 runs (12 atoms, 9 bands): from 3 s (56 irreducible k-points) to 8 s (702 irreducible k-points) on 4 vCPUs (AMD EPYC), summing to 19 s.", "Together these used 38 vCPU-minutes."]}}